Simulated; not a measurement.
{"capacitor": "A film of polar (Pca2₁) Hf₀.₅Zr₀.₅O₂ (111), 6 cation planes thick, at the polar bulk's lattice, between Pt(111) electrodes, with 1 O removed for each outermost cation at the top face", "model": "It's a periodic stack at 0 K, which starts as one domain with abrupt, coherent interfaces, though the search may move their outermost anions. One slab of the electrode joins the film's top to the next image's bottom, which shorts the capacitor. The cell's area is 45.3 Å², each plane has 4 of the film's cations, and the electrodes are strained onto it. The alloy is one ordered arrangement, with the same composition in every layer, so its gap can differ from a random alloy's. Unless a change is named, the film starts stoichiometric, with each face ending in a whole plane of O, one for each outermost cation. Its polar axis is at about 55° to its normal. Polarisation is counted from the cubic fluorite's, with every O kept between its two planes of cations.", "method": "Plane-wave PAW DFT in VASP 6.6.1 at 520 eV, with 4 irreducible k-points, Gaussian smearing of 0.15 eV and no spin. For each face the learned potential PET-MAD proposed structures, from a basin-hopping search of the registry and the outermost atoms' places, at one orientation of the electrode. Where it found several low ones, they were ranked by three DFT steps each, in a film of 4 cation planes whose middle was held as in the bulk. The whole stack's atoms and its third cell vector were then relaxed in r²SCAN+rVV10, with PET-MAD proposing the steps. Every other method is a single point on that structure. A barrier is the distance from the Fermi level to the film's band edge, extrapolated to its outermost cations along the straight line of the electrostatic potential at its middle's atoms, whose slope is the field. In a polar (001) fluorite that line is fitted with a tail from each face, which falls to 31% a plane, so its field is the one that the middle would have without the faces' distortions. r²SCAN+rVV10's edges are those of a crystal that repeats the film's middle, on a Γ-centred mesh and without spin–orbit coupling. Each other method's edges are those, moved by its difference from r²SCAN+rVV10 in the bulk. r²SCAN+rVV10, PBEsol, LDA and RPBE, whose gaps are too small, are each self-consistent in the whole stack, as is TASK, whose gap is wider. The values with HSE06's edges keep r²SCAN+rVV10's potential and Fermi level in the stack. The polarisation is the Berry phase of the crystal that repeats the middle, and the displacement field adds the electrons' response to the film's field, by PBEsol's optical permittivity. A layer's offset is null where it lacks a fifth or more of the bulk's anions. A contact is a pair within 1.2 times the sum of its covalent radii, and isn't a bond where anions lie between two metals.", "known_errors": "These ideal interfaces miss our marks against measured ones, which are rough, oxidised and full of defects. Our 52 barriers with HSE06's edges are a mean of 0.6 eV (28%) off, counting three that we couldn't calculate as wholly wrong, and their changes between electrodes 0.47 eV (94%), with 71% of signs right. In GaN the Fermi level always came out too near the valence band, by up to 1.2 eV. In our own tests, HSE06 in the whole stack differed from its edges alone by a mean of 0.15 eV, and by up to 0.7 (25%). An electrode twice as thick moved two stacks' barriers by up to 0.07 eV (3%), and Quantum ESPRESSO matched VASP's PBEsol barriers to a mean of 0.01 eV (under 1%). The barriers' changes on switching also miss our mark. Eight are a mean of 0.7 eV (130%) from measured ones, which is worse than guessing no change. SrRuO₃'s screening length on BaTiO₃ is 2.1 and 3.4 times two measured ones. An electrode twice as thick moved two stacks' changes by 0.05 eV (14 and 10%). The four built-in voltages that we checked against measurements were a mean of 1.3 V (about 190%) off, and two had the wrong sign. These energies have no measured values to be checked against. Faces of nearly the same energy can have very different barriers, and the search can miss a lower one. Between HfO₂, Hf₀.₅Zr₀.₅O₂ and ZrO₂ on one electrode, beyond the usual shift between those films, 30% of the barriers differed by over 0.25 eV (14% of their mean), and the worst by 2.5 eV, which can reverse the change on switching. So such a difference may come from the face that was found, and not from the film or electrode.", "numerical_checks": {"polarised_upwards": "The relaxation took 5 DFT points, and left a largest force of 0.025 eV/Å. A single point with spin ended with no moment over 0.05 µB. A finer k-mesh moves PBEsol's barriers by up to 0.006 eV (0.2% of its gap), and the voltage across the film from -0.870 to -0.876 V (by 1%).", "polarised_downwards": "The relaxation took 13 DFT points, and left a largest force of 0.023 eV/Å. A single point with spin ended with no moment over 0.05 µB. A finer k-mesh moves PBEsol's barriers by up to 0.013 eV (0.3% of its gap), and the voltage across the film from -0.668 to -0.659 V (by 1%)."}, "doubts": ["Some of these results are doubtful; see the notes after them."], "the_film's_bulk": {"lattice": "stress-free", "atoms_in_its_cell": 12, "that_cell's_r²SCAN+rVV10_edges_A": [5.245, 5.035, 5.057], "angles_deg": [90.0, 90.0, 90.0], "gaps_eV": {"r²SCAN+rVV10": 4.59, "PBEsol": 4.03, "LDA": 3.97, "RPBE": 4.14, "TASK": 5.33, "HSE06": 5.75}, "the_polar_phase's_r²SCAN+rVV10_polarisation_across_the_film_uC_per_cm2": 31.9, "its_PBEsol_optical_permittivity": 5.31}, "the_electrodes": {"crystal": "fcc Pt", "face": "Pt(111)", "r²SCAN+rVV10_bulk_a_b_c_A": [3.935, 3.935, 3.935], "principal_strains_to_fit_the_film_percent": [-0.5, -3.1], "atomic_planes": 5, "atoms_in_its_first_plane": {"Pt": 7}}, "on_switching": {"about": "Each polarity has its own lowest interfaces, so these include any change in their bonding or registry, which a real electrode may not follow. The effective screening length is ε₀ times the barrier's change over the displacement field's, and is negative where that bonding outweighs the imperfect screening.", "the_bottom_electrode": {"electron_barrier_with_the_polarisation_pointing_away_less_towards_it_eV": {"r²SCAN+rVV10": -0.2, "PBEsol": -0.17, "LDA": -0.17, "RPBE": -0.18, "TASK": -0.21, "the_methods_agree_in_sign": "yes", "PBEsol_on_a_finer_k-mesh": -0.17}, "r²SCAN+rVV10_effective_screening_length_A": -0.03}, "the_top_electrode": {"electron_barrier_with_the_polarisation_pointing_away_less_towards_it_eV": {"r²SCAN+rVV10": 0.42, "PBEsol": 0.38, "LDA": 0.38, "RPBE": 0.38, "TASK": 0.47, "the_methods_agree_in_sign": "yes", "PBEsol_on_a_finer_k-mesh": 0.39}, "r²SCAN+rVV10_effective_screening_length_A": 0.064}, "built-in_voltage_as_the_top's_electron_barrier_less_the_bottom's_interpolated_to_no_displacement_field_V": {"r²SCAN+rVV10": -0.92, "PBEsol": -0.82, "LDA": -0.81, "RPBE": -0.81, "TASK": -1.1, "the_methods_agree_in_sign": "yes"}, "mean_of_the_two_electron_barriers_upwards_less_downwards_eV": {"r²SCAN+rVV10": -0.31, "PBEsol": -0.28, "LDA": -0.28, "RPBE": -0.28, "TASK": -0.34, "the_methods_agree_in_sign": "yes"}, "energy_polarised_upwards_less_downwards_J_per_m2": {"r²SCAN+rVV10": 0.63, "PBEsol": 0.67, "LDA": 0.7, "RPBE": 0.53, "the_methods_agree_in_sign": "yes", "PBEsol_on_a_finer_k-mesh": 0.7}, "r²SCAN+rVV10_voltage_on_the_top_electrode_that_would_make_both_equally_stable_to_first_order_V": -1.09}, "what_the_change_does": {"about": "These are against the same capacitor with no change. The changed face was searched afresh, so they include any change in its reconstruction or registry, which can outweigh a small change's own effect. The O goes to O₂ at 0 K, with no zero-point energy or correction of the molecule's binding.", "without_the_change": "It stays polar, with 100% of the bulk's polarisation across its middle.", "polarised_upwards": {"outcome": "It stays polar, with 59% of the bulk's polarisation across its middle, though at a face it became polar in the plane.", "shift_of_the_top's_electron_barrier_eV": {"r²SCAN+rVV10": -1.21, "PBEsol": -1.07, "LDA": -1.07, "RPBE": -1.08, "TASK": -1.42, "the_methods_agree_in_sign": "yes"}, "energy_of_the_change_eV_for_each_atom_removed": {"r²SCAN+rVV10": 3.66, "PBEsol": 3.31, "LDA": 3.73, "RPBE": 2.91, "the_methods_agree_in_sign": "yes", "PBEsol_on_a_finer_k-mesh": 3.28}}, "polarised_downwards": {"outcome": "It stays polar, with 124% of the bulk's polarisation across its middle.", "shift_of_the_top's_electron_barrier_eV": {"r²SCAN+rVV10": -0.78, "PBEsol": -0.68, "LDA": -0.68, "RPBE": -0.69, "TASK": -0.96, "the_methods_agree_in_sign": "yes"}, "energy_of_the_change_eV_for_each_atom_removed": {"r²SCAN+rVV10": 3.21, "PBEsol": 2.83, "LDA": 3.24, "RPBE": 2.54, "the_methods_agree_in_sign": "yes", "PBEsol_on_a_finer_k-mesh": 2.79}}}, "polarised_upwards": {"outcome": "It stays polar, with 59% of the bulk's polarisation across its middle, though at a face it became polar in the plane.", "between_the_outermost_cation_planes_A": 14.79, "barriers_at_the_bottom_and_top_eV": {"HSE06's edges on r²SCAN+rVV10's line-up": {"for_electrons": [2.6, 1.62], "for_holes": [3.1, 4.08]}, "r²SCAN+rVV10": {"for_electrons": [2.18, 1.2], "for_holes": [2.37, 3.35]}, "PBEsol": {"for_electrons": [1.9, 1.03], "for_holes": [2.08, 2.95]}, "LDA": {"for_electrons": [1.85, 0.98], "for_holes": [2.08, 2.95]}, "RPBE": {"for_electrons": [1.96, 1.09], "for_holes": [2.14, 3.01]}, "TASK": {"for_electrons": [2.61, 1.44], "for_holes": [2.67, 3.84]}, "PBEsol_on_a_finer_k-mesh": {"for_electrons": [1.91, 1.03], "for_holes": [2.07, 2.95]}}, "upward_field_in_the_film_MV_per_cm": {"r²SCAN+rVV10": -6.6, "PBEsol": -5.9, "LDA": -5.9, "RPBE": -5.9, "TASK": -7.9}, "r²SCAN+rVV10_in_the_middle": {"upward_polarisation_of_its_structure_at_no_field_uC_per_cm2": 18.9, "upward_displacement_field_uC_per_cm2": 15.8, "strain_across_the_film_percent": 0.3}, "r²SCAN+rVV10_cation_planes_from_the_bottom": {"height_A": [0.0, 2.95, 5.9, 8.86, 11.81, 14.79], "cations'_offset_above_their_layer's_anions_A": [0.07, 0.12, 0.12, 0.12, 0.1, null], "that_offset_in_the_bulk_A": [0.17, 0.17, 0.17, 0.17, 0.17, 0.17], "states_at_the_Fermi_level_per_eV_and_cation": [0.033, 0.002, 0.00013, 0.00028, 0.0068, 0.12], "nearest_phase_of_each_layer": ["polar in the plane", "polar upwards", "polar upwards", "polar upwards", "polar upwards", null], "cations'_mean_Bader_charge_e": [2.62, 2.67, 2.67, 2.67, 2.67, 2.24]}, "r²SCAN+rVV10_interfaces": {"bottom": {"outermost_cations_to_the_electrode's_first_plane_A": 3.0, "that_plane's_buckling_A": 0.18, "outermost_non-metals'_heights_beyond_those_cations_A": {"O": [0.41, 0.71, 0.85, 1.06]}, "contacts_from_the_film_to_the_electrode": [{"pair": "O–Pt", "per_nm2": 6.6, "shortest_and_mean_A": [2.02, 2.15]}, {"pair": "Zr–Pt", "per_nm2": 8.8, "shortest_and_mean_A": [3.0, 3.31]}, {"pair": "Hf–Pt", "per_nm2": 13.3, "shortest_and_mean_A": [3.03, 3.44]}], "Bader_charge_of_the_electrode's_nearer_half_e_per_nm2": 0.06, "outermost_non-metals'_mean_Bader_charges_e": {"O": -1.22}, "search": "Of 192 structures relaxed on PET-MAD, no other was distinct and low enough to try in DFT."}, "top": {"outermost_cations_to_the_electrode's_first_plane_A": 2.09, "that_plane's_buckling_A": 0.79, "contacts_from_the_film_to_the_electrode": [{"pair": "Hf–Pt", "per_nm2": 24.3, "shortest_and_mean_A": [2.57, 3.08]}, {"pair": "Zr–Pt", "per_nm2": 17.7, "shortest_and_mean_A": [2.64, 2.73]}], "Bader_charge_of_the_electrode's_nearer_half_e_per_nm2": -8.66, "search": "PET-MAD relaxed 192 structures, and DFT tried 2. In J/m² over the chosen one they had 0.00, 0.09 in r²SCAN+rVV10, roughly, and 0.00, 0.01 on PET-MAD."}}, "r²SCAN+rVV10_structure": {"formula": "O44Hf12Zr12Pt35", "cell_A": [[-3.486, 6.227, 0.0], [-7.27, 0.0, 0.0], [-0.085, 1.381, 29.574]], "only_these_atoms_are_printed": "those from 0.7 Å inside the outermost cations' planes to 3.7 Å outside", "atoms_x_y_z_A": "Pt -8.06 4.32 -3.08; Pt -10.08 6.15 -3.06; Pt -5.45 5.21 -3.03; Pt -5.99 2.56 -3.00; Pt -1.38 1.62 -2.96; Pt -3.41 3.44 -2.95; Pt -3.99 0.76 -2.90; O -8.04 4.34 -1.06; O -1.28 1.46 -0.85; O -3.51 4.02 -0.71; O -5.82 1.06 -0.41; Hf -3.72 6.05 -0.17; O -5.68 5.16 -0.13; Zr -7.54 6.08 -0.04; Zr -5.34 3.04 0.03; Hf -1.85 3.10 0.19; O -3.60 1.86 0.59; Hf -6.86 4.25 14.69; Zr -3.41 4.21 14.75; Hf -5.02 1.30 14.81; Zr -1.35 1.02 14.92; Pt -8.72 4.49 16.55; Pt -2.86 2.26 16.69; Pt -5.18 3.55 16.75; Pt -6.38 5.84 16.87; Pt -3.76 5.83 16.90; Pt -7.47 2.28 17.08; Pt -5.18 0.87 17.34"}}, "polarised_downwards": {"outcome": "It stays polar, with 124% of the bulk's polarisation across its middle.", "between_the_outermost_cation_planes_A": 14.74, "barriers_at_the_bottom_and_top_eV": {"HSE06's edges on r²SCAN+rVV10's line-up": {"for_electrons": [2.8, 2.04], "for_holes": [2.98, 3.74]}, "r²SCAN+rVV10": {"for_electrons": [2.38, 1.62], "for_holes": [2.25, 3.0]}, "PBEsol": {"for_electrons": [2.08, 1.41], "for_holes": [1.98, 2.64]}, "LDA": {"for_electrons": [2.02, 1.36], "for_holes": [1.98, 2.64]}, "RPBE": {"for_electrons": [2.14, 1.46], "for_holes": [2.03, 2.7]}, "TASK": {"for_electrons": [2.82, 1.91], "for_holes": [2.54, 3.45]}, "PBEsol_on_a_finer_k-mesh": {"for_electrons": [2.08, 1.42], "for_holes": [1.97, 2.63]}}, "upward_field_in_the_film_MV_per_cm": {"r²SCAN+rVV10": -5.1, "PBEsol": -4.5, "LDA": -4.5, "RPBE": -4.6, "TASK": -6.2}, "r²SCAN+rVV10_in_the_middle": {"upward_polarisation_of_its_structure_at_no_field_uC_per_cm2": -39.7, "upward_displacement_field_uC_per_cm2": -42.1, "strain_across_the_film_percent": -0.2}, "r²SCAN+rVV10_cation_planes_from_the_bottom": {"height_A": [0.0, 2.94, 5.88, 8.83, 11.78, 14.74], "cations'_offset_above_their_layer's_anions_A": [-0.27, -0.21, -0.21, -0.2, -0.19, null], "that_offset_in_the_bulk_A": [-0.17, -0.17, -0.17, -0.17, -0.17, -0.17], "states_at_the_Fermi_level_per_eV_and_cation": [0.033, 0.0026, 0.00016, 0.00015, 0.0032, 0.11], "nearest_phase_of_each_layer": ["polar downwards, but distorted", "polar downwards", "polar downwards", "polar downwards", "polar downwards", null], "cations'_mean_Bader_charge_e": [2.57, 2.67, 2.67, 2.67, 2.67, 2.32]}, "r²SCAN+rVV10_interfaces": {"bottom": {"outermost_cations_to_the_electrode's_first_plane_A": 2.75, "that_plane's_buckling_A": 0.36, "outermost_non-metals'_heights_beyond_those_cations_A": {"O": [-0.33, 0.39, 0.75, 0.81]}, "contacts_from_the_film_to_the_electrode": [{"pair": "O–Pt", "per_nm2": 4.4, "shortest_and_mean_A": [2.06, 2.07]}, {"pair": "Hf–Pt", "per_nm2": 15.5, "shortest_and_mean_A": [2.81, 3.3]}, {"pair": "Zr–Pt", "per_nm2": 13.3, "shortest_and_mean_A": [2.9, 3.24]}], "Bader_charge_of_the_electrode's_nearer_half_e_per_nm2": -1.93, "outermost_non-metals'_mean_Bader_charges_e": {"O": -1.24}, "search": "PET-MAD relaxed 192 structures, and DFT tried 3. In J/m² over the chosen one they had 0.00, 0.00, 0.25 in r²SCAN+rVV10, roughly, and -0.01, 0.00, 0.18 on PET-MAD."}, "top": {"outermost_cations_to_the_electrode's_first_plane_A": 2.3, "that_plane's_buckling_A": 0.43, "contacts_from_the_film_to_the_electrode": [{"pair": "Hf–Pt", "per_nm2": 15.5, "shortest_and_mean_A": [2.55, 2.87]}, {"pair": "Zr–Pt", "per_nm2": 17.7, "shortest_and_mean_A": [2.63, 3.07]}], "Bader_charge_of_the_electrode's_nearer_half_e_per_nm2": -6.99, "search": "PET-MAD relaxed 192 structures, and DFT tried 2. In J/m² over the chosen one they had 0.00, 0.04 in r²SCAN+rVV10, roughly, and 0.00, 0.09 on PET-MAD."}}, "r²SCAN+rVV10_structure": {"formula": "Hf12Zr12O44Pt35", "cell_A": [[-3.486, 6.227, 0.0], [-7.27, 0.0, 0.0], [-0.157, -0.832, 29.342]], "only_these_atoms_are_printed": "those from 0.7 Å inside the outermost cations' planes to 3.7 Å outside", "atoms_x_y_z_A": "Pt -5.83 2.87 -2.87; Pt -7.92 4.70 -2.82; Pt -1.23 2.00 -2.80; Pt -5.30 5.59 -2.79; Pt -6.45 0.23 -2.78; Pt -3.25 3.79 -2.65; Pt -3.80 1.15 -2.51; O -5.92 2.89 -0.81; O -8.00 4.58 -0.75; O -4.39 6.19 -0.39; Hf -6.05 4.92 -0.09; Zr -9.91 5.00 -0.05; Zr -7.73 2.00 0.00; Hf -4.22 1.99 0.14; O -2.33 2.74 0.33; O -5.91 0.81 0.63; O -7.57 4.28 14.17; O -5.49 1.17 14.49; Hf -1.99 3.02 14.60; Zr -5.77 3.20 14.71; Zr -3.83 0.09 14.81; Hf -7.34 0.29 14.86; Pt -7.63 2.23 16.79; Pt -2.40 4.09 16.92; Pt -2.98 1.42 16.97; Pt -7.02 4.90 17.08; Pt -4.48 5.75 17.11; Pt -5.60 0.43 17.22; Pt -5.01 3.11 17.23"}}, "notes_on_the_results": {"doubts": ["With the film polarised upwards, the bottom electrode's planes 1 and 2, counted from the film, slid over the next by up to 0.6 Å, out of its crystal's stacking.", "With the film polarised upwards, the top electrode's plane 1, counted from the film, rearranged, with atoms 0.5 Å (rms) from its crystal's sites.", "In the capacitor that it's compared with, the bottom electrode's planes 1 and 2, counted from the film, slid over the next by up to 0.7 Å, out of its crystal's stacking.", "In the capacitor that it's compared with, the top electrode's planes 1 and 2, counted from the film, slid over the next by up to 0.7 Å, out of its crystal's stacking."]}, "run_times": ["r²SCAN+rVV10 relaxation of the film's bulk crystal in VASP (12 atoms): 830 s on 32 vCPUs (AMD EPYC).", "r²SCAN+rVV10, PBEsol, LDA, RPBE, TASK band edges of the film's bulk crystal in VASP (12 atoms): 117 s on 32 vCPUs (AMD EPYC).", "HSE06 band edges of the film's bulk crystal in VASP (12 atoms): 3,415 s on 32 vCPUs (AMD EPYC).", "r²SCAN+rVV10 Berry phases and PBEsol optical permittivity of the film's bulk crystal in VASP (12 atoms): 938 s on 32 vCPUs (AMD EPYC).", "r²SCAN+rVV10 relaxation of an electrode's bulk crystal in VASP (4 atoms): 309 s on 16 vCPUs (AMD EPYC).", "r²SCAN+rVV10 relaxation and single points of a molecule in VASP (2 atoms): 313 s on 16 vCPUs (AMD EPYC).", "search for an interface's structure with the learned potential PET-MAD, 4 runs (67 to 71 atoms): 346 to 425 s each on 32 vCPUs (AMD EPYC, Intel Xeon).", "first relaxation of a capacitor with the learned potential PET-MAD, 10 runs (79 to 107 atoms): 13 to 20 s each on 8 vCPUs (AMD EPYC).", "r²SCAN+rVV10 relaxation of a capacitor in VASP, with steps from PET-MAD, 12 runs (79 to 107 atoms): 1,013 to 4,445 s each on 32 vCPUs (AMD EPYC, Intel Xeon).", "r²SCAN+rVV10 single point of a capacitor in VASP, with Bader charges by critic2, 3 runs (103 to 107 atoms): 837 to 1,136 s each on 32 vCPUs (AMD EPYC).", "PBEsol, LDA, RPBE single points of a capacitor in VASP, 3 runs (103 to 107 atoms): 878 to 1,374 s each on 32 vCPUs (AMD EPYC, Intel Xeon).", "PBEsol single point of a capacitor in VASP, 3 runs (103 to 107 atoms): 1,003 to 1,318 s each on 32 vCPUs (AMD EPYC, Intel Xeon).", "r²SCAN+rVV10 single point of a capacitor with spin in VASP, 3 runs (103 to 107 atoms): 2,178 to 3,090 s each on 32 vCPUs (AMD EPYC).", "TASK single point of a capacitor in VASP, 3 runs (103 to 107 atoms): 841 to 1,055 s each on 32 vCPUs (AMD EPYC, Intel Xeon).", "r²SCAN+rVV10 band edges and Berry phase of a crystal that repeats the film's middle in VASP, 3 runs (12 atoms): 67 to 106 s each on 32 vCPUs (AMD EPYC, Intel Xeon)."]}